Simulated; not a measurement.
{"step": "CH2CCH* → CHCCH* + H*", "face": "Rh(100)", "about": "Part of a network of reactions for the thermal atomic layer deposition of Rh on itself. The slab was cut from the crystal at rev-vdW-DF2's lattice (a = 3.811 Å), and is 7.6 Å thick, with its lowest 60% of atoms held. In rev-vdW-DF2 its surface energy is 14% above that of the lowest face that was tried, (111). In rev-vdW-DF2's tests of this slab with Cl, CO and an adatom, a finer k-mesh than the energies' moved an energy of adsorption by up to 0.01 eV (0.6%), a wider cell (where the site was the same) by 0.007 eV (0.4%), and more held layers by 0.02 eV (1.1%), where the percentages are of those energies' mean size.", "method": "Plane-wave PAW DFT in our DFT code. rev-vdW-DF2 made the structures and vibrations, from starts that learned potentials proposed, and r²SCAN+rVV10, optB88-vdW and RPBE are single points on those structures. optB88-vdW is close kin to rev-vdW-DF2, so their agreement shows little, and RPBE has no dispersion, so it binds large fragments too weakly. A star marks what is adsorbed. Each fragment is alone in its cell on a clean face, where a film that grows is crowded and rough. Energies are electronic, with no zero-point energy unless they say so. The slab is Rh80, with its lowest 48 atoms held, in a cell of 1.16 nm² by 22.5 Å, with a dipole correction. Its k-mesh is 2×2 shifted for structures and 3×3 for energies, which are extrapolated from a Gaussian smearing of 0.2 eV. Each energy had a search for lower electronic states. rev-vdW-DF2's also tested for a magnet, and the other methods have spin only where it found one. Wavenumbers are with the slab held still, so by the reduced mass the stretch of a bond to one of its atoms is too low, by up to about half where that atom is much the lighter. Reactants and products are each at their lowest found, and apart, from runs that aren't among those timed here. Atoms count as bonded within 1.22 times the sum of their covalent radii plus 0.1 Å, and hollows of different stacking aren't told apart.", "search": "The learned potential PET-MAD began 18 scans and 40 guesses with the bonds half made, and refined the lowest, which it also tried at 24 other places. Another learned potential climbed from 32 copies of the lowest tops. DFT tried 1 of the lowest paths, and a lower one may exist. Moves between sites and conformers are taken to be faster than the step. One calculator jumped between all these structures, which is the likely cause of any warning on its trajectory's energy.", "known_errors": ["Against 15 barriers of small molecules on Ru, Rh, Ir and NiAl, derived from measurements (three are those of functionals that match molecular beams, one of them RPBE), the mean absolute error was 0.41 eV (46% of the mean size) in rev-vdW-DF2, 0.50 (55%) in r²SCAN+rVV10, 0.35 (39%) in optB88-vdW and 0.16 (18%) in RPBE. On average rev-vdW-DF2 put the 7 from the gas 0.56 eV (77%) too low, the 5 splittings on the surface 0.29 eV (31%) too low and the 3 recombinations 0.28 eV (22%) too high. In rev-vdW-DF2, 29 differences between them of over 0.2 eV (0.87 on average) were 58% off, and 86% had the right sign. So rev-vdW-DF2 missed our pass mark (0.2 eV and 25%, with differences under 50% off and 85% right in sign). RPBE met it. Trends between faces are barely tested. No measured case had a halogen, a precursor or a large ligand, or was on Mo or a silicide.", "A random 162 steps were searched again on PET-MAD alone, about three times as hard and from another seed. In rev-vdW-DF2 its top was over 0.1 eV lower (about 14% of a typical barrier) in 24, and that much higher in 11. Only 10 of the lower ones were converged saddles that lead to the products, and those were at most 0.5 eV lower.", "As a test of the program alone, VASP made r²SCAN+rVV10 single points on the same structures for 1099 steps of smaller fragments without spin. Its barriers differed from our DFT code's by a mean 0.004 eV (0.6% of their mean size), and by at most 0.03."], "outcome": "The top is a saddle that was converged on DFT's forces, with a negative curvature along its mode. DFT relaxations from its two sides gave the structures before and after it. Those could stop at 0.05 eV/Å, so either may be a shelf and no true minimum.", "top_above_the_reactants_eV": {"rev-vdW-DF2": 0.82, "r²SCAN+rVV10": 0.79, "optB88-vdW": 0.93, "RPBE": 0.93, "range": "0.14 eV, 16% of their mean size (0.14 eV without RPBE)"}, "reaction_energy_eV": {"rev-vdW-DF2": 0.21, "r²SCAN+rVV10": 0.14, "optB88-vdW": 0.29, "RPBE": 0.32, "range": "0.18 eV, 75% of their mean size (0.15 eV without RPBE)", "signs": "agree"}, "rates": {"about": "By transition-state theory, at kT/h over the highest in free energy of the top and the two sides, with no tunnelling, diffusion or count of equivalent paths. Where two fragments meet, a constant is per site, and is to be multiplied by both coverages. The adsorbate's atoms vibrate harmonically on a rigid slab, with imaginary modes and those under 50 cm⁻¹ raised to that, which understates the entropy of what is loosely bound.", "°C": [200, 300, 400], "forward": {"rev-vdW-DF2_zero_point_change_to_the_top_eV": -0.18, "rev-vdW-DF2_prefactor_over_the_top_at_300_°C_per_s": "9.0e+12", "log10_rate_constant_per_s": {"rev-vdW-DF2": [6.1, 7.3, 8.2], "r²SCAN+rVV10": [6.4, 7.6, 8.5], "optB88-vdW": [4.9, 6.4, 7.4], "RPBE": [4.9, 6.4, 7.4], "range": [1.5, 1.2, 1.1], "range_without_RPBE": [1.5, 1.2, 1.1]}}, "backward": {"rev-vdW-DF2_zero_point_change_to_the_top_eV": -0.02, "rev-vdW-DF2_prefactor_over_the_top_at_300_°C_per_s": "4.5e+12", "log10_rate_constant_per_s": {"rev-vdW-DF2": [6.3, 7.5, 8.2], "r²SCAN+rVV10": [5.8, 7.0, 7.9], "optB88-vdW": [6.0, 7.2, 8.0], "RPBE": [6.4, 7.5, 8.3], "range": [0.6, 0.5, 0.4], "range_without_RPBE": [0.5, 0.5, 0.3]}}}, "in_rev-vdW-DF2": {"apart": {"CH2CCH*": "C to 2 Rh (×2); C to 1 Rh", "CHCCH*": "C to 2 Rh (×3)", "H*": "H to 2 Rh"}, "along_the_path": {"before": {"eV_against_the_top_on_the_structures_mesh": -0.8, "parting_C4–H6_Å": 1.09, "bonded": "C to 2 Rh (×2); C to 1 Rh"}, "top": {"eV_against_the_top_on_the_structures_mesh": 0.0, "parting_C4–H6_Å": 1.43, "bonded": "C to 2 Rh (×3); H to 2 Rh"}, "after": {"eV_against_the_top_on_the_structures_mesh": -0.55, "parting_C4–H6_Å": 3.07, "bonded": "C to 2 Rh (×3); H to 3 Rh"}}, "at_the_top": {"bonds_to_the_slab_Å": {"C1–Rh(s)": [2.05, 2.06], "C3–Rh(s)": [2.1, 2.13], "C4–Rh(s)": [2.09, 2.21], "H6–Rh(s)": [1.78, 1.96]}, "own_bonds_Å": {"C1–H2": 1.1, "C1–C3": 1.39, "C3–C4": 1.37, "C4–H5": 1.09}, "bader_charge_e": -0.38, "bader_charges_e": {"C1": -0.16, "H2": 0.09, "C3": -0.25, "C4": -0.17, "H5": 0.12, "H6": -0.01}, "work_function_eV": {"clean": 5.37, "with_it": 4.9}, "d_band_centre_of_the_bonded_atoms_when_clean_eV": -1.69, "largest_move_of_a_slab_atom_Å": 0.18, "wavenumbers_cm-1": "698i 184 328 337 379 395 450 528 581 678 754 921 967 1009 1387 1537 3015 3082", "structure_Å": "C1 0.00 0.00 1.55; H2 0.00 -0.54 2.50; C3 0.01 1.39 1.44; C4 -0.09 2.72 1.76; H5 -0.26 3.22 2.71; H6 0.89 3.64 1.27; Rh(s) 1.35 -0.44 0.06; Rh(s) -1.36 -0.42 0.07; Rh(s) 1.40 2.32 0.18; Rh(s) -1.38 2.37 0.15; Rh(s) 1.36 5.06 0.00"}}, "run_times": ["a search for a fragment's poses with the learned potential PET-MAD (86 atoms): 376 s on 16 vCPUs (AMD EPYC).", "a search for a step's saddles with the learned potential PET-MAD (86 atoms): 379 s on 16 vCPUs (AMD EPYC).", "rev-vdW-DF2 search for a saddle and its ends in our DFT code, with the learned potential PET-MAD choosing the steps (86 atoms): 661 s on 16 vCPUs (AMD EPYC).", "rev-vdW-DF2 relaxation of a slab in our DFT code (80 atoms): 67 s on 16 vCPUs (Intel Xeon).", "rev-vdW-DF2 single point on a slab in our DFT code, with a search for lower electronic states, 3 runs (80 to 86 atoms): 26 to 531 s each on 16 vCPUs (AMD EPYC).", "r²SCAN+rVV10 single point on a slab in our DFT code, with a search for lower electronic states, 2 runs (80 to 86 atoms): 235 to 309 s each on 16 vCPUs (AMD EPYC, Intel Xeon).", "optB88-vdW single point on a slab in our DFT code, with a search for lower electronic states, 2 runs (80 to 86 atoms): 98 to 192 s each on 16 vCPUs (Intel Xeon).", "RPBE single point on a slab in our DFT code, with a search for lower electronic states, 2 runs (80 to 86 atoms): 41 to 46 s each on 16 vCPUs (AMD EPYC, Intel Xeon).", "searches for saddles and their ends with a learned potential, and not DFT (86 atoms): 13 s on one shared H100.", "rev-vdW-DF2 force constants of an adsorbate by finite differences in our DFT code (86 atoms): 654 s on 16 vCPUs (AMD EPYC)."]}